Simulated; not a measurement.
{"series": "Cu on Mg's site in MgO, at each charge, as a scatterer of heat", "what_changes": "the charge", "about": "These values are gathered from the members' own records, and the series may have further members that aren't given here. A pair of members is compared in the methods that have both. The methods disagree on it if two put it in opposite orders, each by more than any stated margin, and it's otherwise too close to tell if one is within that margin. Signs are counted likewise. A percentage is null where the mean size is within the margin. Agreement between methods doesn't show that they're right.", "quantities": [{"quantity": "the thermal resistivity that 1e20 defects per cm³ add at 300 K, in m K/kW", "methods_and_checks": ["Each value is from VASP's force constants in that method, our T-matrix for one defect, and phono3py's Boltzmann equation, with our own sum over the three lowest branches. HSE06 and PBEsol take part of their force constants from r²SCAN, so the three aren't independent. Scattering by free carriers is left out, and for dopants that give them the measured added resistivity is typically four times r²SCAN's. For other impurities r²SCAN's is typically off by a factor of 1.6, either way. Both missed our pass mark of 1.5. Defects nearly always lower the conductivity, so the tally of signs says little here."], "members": [{"member": "a charge of 0", "r²SCAN": 5.37, "HSE06": 6.61}, {"member": "a charge of −1", "r²SCAN": 4.97, "HSE06": 4.74, "PBEsol": 5.18}], "agreement": {"all methods": {"on_each_member's_sign": {"agree": 2, "disagree": 0}, "on_each_pair's_order": {"agree": 1, "disagree": 0}}, "HSE06 against r²SCAN": {"on_each_member's_sign": {"agree": 2, "disagree": 0}, "on_each_pair's_order": {"agree": 1, "disagree": 0}, "mean_difference": 0.505, "mean_absolute_difference_as_percent_of_the_mean_size": 14.2, "mean_absolute_difference_in_changes_between_members_as_percent_of_their_mean_size": 367.5}}}, {"quantity": "the fall in the conductivity, as a mean over directions, at 300 K with 1e20 defects per cm³, in per cent", "methods_and_checks": ["Each value is from VASP's force constants in that method, our T-matrix for one defect, and phono3py's Boltzmann equation, with our own sum over the three lowest branches. HSE06 and PBEsol take part of their force constants from r²SCAN, so the three aren't independent. Scattering by free carriers is left out, and for dopants that give them the measured added resistivity is typically four times r²SCAN's. For other impurities r²SCAN's is typically off by a factor of 1.6, either way. Both missed our pass mark of 1.5. Defects nearly always lower the conductivity, so the tally of signs says little here."], "members": [{"member": "a charge of 0", "r²SCAN": 21.3, "HSE06": 25.3}, {"member": "a charge of −1", "r²SCAN": 20.0, "HSE06": 19.6, "PBEsol": 20.7}], "agreement": {"margin": 1.0, "all methods": {"on_each_member's_sign": {"agree": 2, "disagree": 0}, "on_each_pair's_order": {"agree": 1, "disagree": 0}}, "HSE06 against r²SCAN": {"on_each_member's_sign": {"agree": 2, "disagree": 0}, "on_each_pair's_order": {"agree": 1, "disagree": 0}, "mean_difference": 1.8, "mean_absolute_difference_as_percent_of_the_mean_size": 10.7, "mean_absolute_difference_in_changes_between_members_as_percent_of_their_mean_size": 338.5}}}, {"quantity": "the guest's mean stiffness against being moved alone, as a change in per cent from that of the atom that it replaces", "methods_and_checks": ["Each value is from VASP's force constants in that method, our T-matrix for one defect, and phono3py's Boltzmann equation, with our own sum over the three lowest branches. HSE06 and PBEsol take part of their force constants from r²SCAN, so the three aren't independent. Scattering by free carriers is left out, and for dopants that give them the measured added resistivity is typically four times r²SCAN's. For other impurities r²SCAN's is typically off by a factor of 1.6, either way. Both missed our pass mark of 1.5."], "members": [{"member": "a charge of 0", "r²SCAN": -10.0, "HSE06": -5.0}, {"member": "a charge of −1", "r²SCAN": -68.0, "HSE06": -68.0, "PBEsol": -75.0}], "agreement": {"margin": 2.0, "all methods": {"on_each_member's_sign": {"agree": 2, "disagree": 0}, "on_each_pair's_order": {"agree": 1, "disagree": 0}}, "HSE06 against r²SCAN": {"on_each_member's_sign": {"agree": 2, "disagree": 0}, "on_each_pair's_order": {"agree": 1, "disagree": 0}, "mean_difference": 2.5, "mean_absolute_difference_as_percent_of_the_mean_size": 6.4, "mean_absolute_difference_in_changes_between_members_as_percent_of_their_mean_size": 8.6}}}]}